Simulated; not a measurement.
{"formula": "InGa5Sn4", "space_group": "P4/mmm", "property": "Mössbauer parameters", "of": {"nucleus": "119Sn"}, "method": {"name": "r²SCAN", "program": "dft", "known_error": "In our tests its isomer shifts missed 27 measured ones by 0.12 mm/s on average, and its splittings were typically a quarter off, and too large for tin(II)."}, "notes": ["The parameters are for atoms at rest. Velocities are for the γ ray of 23.87 keV. The splitting has the sign of eQVzz, for the excited level's tabulated quadrupole moment Q of −132 mb (Stone, IAEA, INDC(NDS)-0833, 2021). A site's number counts its element's sites in the structure's order.", "The isomer shift is against CaSnO₃ or SnO₂, from the density at the nucleus by a straight line that is fitted to the measured shifts of 27 sites. How well it ranks similar crystals hasn't been tested.", "Spin–orbit coupling is left out, which can move the gradients at and beside In and Sn. In our tests it moved some heavy elements' by next to nothing, and Bi's in Bi₂Se₃ by over half.", "The remaining notes are on the crystal's structure and ground state.", "r²SCAN puts grey tin, the reference for Sn, about 0.1 eV per atom too far below white tin, the metal (against the real difference in Mehl et al., arXiv:2010.07168). So a metal's formation energy can be about 0.1 eV too high for each Sn atom, as our fit to measured intermetallics also finds, with a wide scatter. That changes its energy above the hull only where elemental Sn is a competing phase."], "values": {"sites": {"Sn1": {"isomer_shift_mm_per_s": 2.71, "quadrupole_splitting_mm_per_s": -0.02}, "Sn2": {"isomer_shift_mm_per_s": 2.76, "quadrupole_splitting_mm_per_s": -0.04}}, "mean_isomer_shift_mm_per_s": 2.74}, "structure": {"cell": {"a": 3.764, "c": 16.018}, "sites": [["In", "1a", 0, 0, 0], ["Ga", "1d", 0.5, 0.5, 0.5], ["Ga", "2h", 0.5, 0.5, 0.1036], ["Ga", "2h", 0.5, 0.5, 0.2989], ["Sn", "2g", 0, 0, 0.2], ["Sn", "2g", 0, 0, 0.3986]], "relaxed_in": "r²SCAN", "starting_structure": "a calculated one from the Alexandria database"}, "ground_state": {"method": "r²SCAN", "program": "dft", "energy_above_hull_meV_per_atom": 201, "magnetic_order": "none"}, "notes_on_the_results": {"notes": ["At Sn1, a coarser mesh of k-points changes the quadrupole splitting by 0.01 mm/s.", "So its gradient, in 10²¹ V/m², isn't given as a value: Vzz = +0.188 along c (along its bonds to In and Sn) and η = 0.", "At Sn2, a coarser mesh of k-points changes the quadrupole splitting by 0.02 mm/s.", "So its gradient, in 10²¹ V/m², isn't given as a value: Vzz = +0.50 along c (towards a neighbouring Sn) and η = 0.", "By Löwdin's projections, Sn1's valence shell holds 1.49 s and 2.24 p electrons, of which the p orbital along the axis of Vzz holds 0.74 electrons, and the two across it 0.75 each on average; Sn2's valence shell holds 1.53 s and 2.22 p electrons, of which the p orbital along the axis of Vzz holds 0.73 electrons, and the two across it 0.74 each on average. These counts move charge from anions to cations, so they compare only between sites with like neighbours, and to about 0.03 electron. In our tests an imbalance of under 0.2 electron followed the gradient poorly. In a few test crystals an s electron was worth about +3.6 mm/s of shift, and a p electron −0.4."]}, "run_times": {"this_property": ["r²SCAN single point with electric field gradients, 2 runs (10 atoms): 14 s (864 k-points) and 20 s (1,734 k-points) on 16 vCPUs (AMD EPYC).", "r²SCAN single point (10 atoms, 392 k-points): 32 s on 4 vCPUs (AMD EPYC).", "Together these used 11 vCPU-minutes."]}}